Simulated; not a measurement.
{"formula": "K5Li2EuF10", "space_group": "Pnma", "property": "magnetic ordering temperature, exchange couplings and magnons", "method": {"name": "r²SCAN+U (U = 5.4 eV on Eu) linear response, with a classical Monte Carlo", "program": "The DFT code and UppASD 6.0.2", "known_error": "Our tests had too few crystals with such spins to give its error."}, "notes": ["These values belong to the calculated collinear order, which may well not be the real one, and another order would have others.", "The spins are turned slightly, with all the electrons free to relax, and the energy is mapped on E = −Σ J e·e over pairs of unit vectors, so a positive J favours parallel spins.", "The response is on a k-mesh of 18 points, with 732 empty bands and a smearing of 0.05 eV.", "The remaining notes are on the crystal's structure and ground state.", "r²SCAN puts Eu's filled 4f levels too high, which narrows the gap of a compound of divalent Eu or closes it, and its volume can be 5% too small. It also binds trivalent Eu too weakly, by about 0.6 eV for each Eu atom beyond its usual error, in our test against measurement.", "Beside the open 4f shell of trivalent Ce, Eu or Yb, the gap in r²SCAN usually opens at the 4f levels, and was 4 to 8 times too narrow in our tests on five oxides.", "r²SCAN can choose the wrong magnetic order, or give one to a crystal that really has none."], "caution": "Some of these results are doubtful; see the notes after them.", "structure": {"cell": {"a": 20.379, "b": 7.722, "c": 6.827}, "sites": [["K", "4c", 0.1378, 0.25, 0.064], ["K", "8d", 0.0431, 0.5218, 0.7471], ["K", "8d", 0.2171, 0.025, 0.5708], ["Li", "4c", 0.0778, 0.25, 0.4713], ["Li", "4c", 0.3269, 0.25, 0.3421], ["Eu", "4c", 0.3929, 0.25, 0.7613], ["F", "4c", 0.1269, 0.25, 0.6887], ["F", "4c", 0.2402, 0.25, 0.2898], ["F", "4c", 0.2819, 0.25, 0.8031], ["F", "4c", 0.3684, 0.25, 0.1038], ["F", "4c", 0.4805, 0.25, 0.5428], ["F", "4c", 0.4913, 0.25, 0.9519], ["F", "8d", 0.0901, 0.0381, 0.3472], ["F", "8d", 0.1469, 0.5747, -0.0012]], "relaxed_in": "r²SCAN", "starting_structure": "a measured one from the Crystallography Open Database"}, "values": {"curie_temperature_K": null}, "ground_state": {"method": "r²SCAN", "program": "dft", "energy_above_hull_meV_per_atom": 0, "magnetic_order": "ferromagnetic", "kind_of_order_is_decided_in_this_method": false}, "notes_on_the_results": {"notes": ["In this calculation it is an insulator. Its spins are Eu 6.00 μB, with what they induce around them.", "No coupling reaches 0.01 meV, so its spins are as good as free, and there are no values.", "In our tests this response put near neighbours' couplings up to about 4 meV too far in favour of the order that it started from. With couplings as weak as these, that can decide whether the order is stable, and raise its temperature and its magnons' energies and speeds.", "The remaining notes are on the crystal's structure and ground state.", "Its Eu has a moment of about 6 μB, which marks it as trivalent, or nearly so. The real trivalent ion has no moment in its ground state, since its orbital moment, which is left out here, cancels its spin. r²SCAN also puts its one empty majority-spin 4f level at or just above the Fermi level, which closes any real gap or makes it far too narrow.", "The magnetic order is undecided, since the lowest states are too close to rank with confidence."]}, "run_times": {"this_property": ["r²SCAN+U single point (72 atoms, 18 k-points, spin-polarised, light settings): 36 s on 16 vCPUs (AMD EPYC).", "r²SCAN+U single point with exchange couplings (72 atoms, 18 k-points, spin-polarised): 29 min on 32 vCPUs (Intel Xeon).", "Together these used 16 vCPU-hours."]}}